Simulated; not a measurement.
{"material": "monolayer MoS₂ on Ni(110)", "family": "contacts to monolayer semiconductors", "design": {"channel": "MoS2", "contact": "Ni", "face": "(110)"}, "method": "r²SCAN+rVV10 with PAW at 420 eV and 0.1 eV of Gaussian smearing relaxes one sheet on a slab at least 6.5 Å thick, from a structure that the learned potential PET-MAD has chosen and relaxed. A metal's values are the mean of two thicknesses. The free sheet's band edges are HSE06's, with spin–orbit shifts from r²SCAN in VASP.", "check_against_measurements": {"summary": "Against published spectra of 18 monolayers on clean conductors (such as those of Bruix et al.), hole barriers were 0.20 eV off (root mean square, and 0.64 at worst), and the change from one channel to another 0.13 eV off, while three monolayer transistors' electron barriers (Xing et al. and Liu et al.) were 0.16 to 0.63 eV under the calculated ones. The change from one contact to another is much less sure: in those spectra it was 0.23 eV off, no better than predicting no change (0.20), and in devices, mostly of thicker flakes that were calculated as one sheet, it was 0.34 eV off against 0.42, a gain that rests on one laboratory's series, with only 5 of 14 large calculated changes measured at half their size or more. One more measured contact gave no result, as its relaxation didn't settle. A later comparison, with one spectrum each of MoSSe, WSSe, PtTe₂, phosphorene, arsenene and PbI₂ (such as that of Sakano et al.), was worse: their hole barriers were 0.38 eV off (0.73 for phosphorene), and a change of channel 0.41 eV, against 0.73 for predicting none. Beyond those, only the dichalcogenides of Mo and W, PtSe₂, InSe and GaSe were compared. The other properties, the metallic compounds and most of the other contacts weren't.", "properties": {"electron barrier": {"bar": "missed, with an error of 0.23 eV in a change of contact in spectra, against 0.20 for predicting no change, though it met the bar in devices and, over all the spectra, for a change of channel", "least_change_taken_as_resolved": "0.45 eV"}, "hole barrier": {"bar": "missed, with an error of 0.23 eV in a change of contact in spectra, against 0.20 for predicting no change, though it met the bar in devices and, over all the spectra, for a change of channel", "least_change_taken_as_resolved": "0.45 eV"}}, "failed": {"a barrier's change between two contacts, against spectra": "an error in a change of 0.23 eV, against a bar of 0.40 and 0.20 for predicting no change, though it beat that against devices"}}, "no_result": "The electrons did not reach self-consistency.", "run_times": ["starting structure from the learned potential PET-MAD, 2 runs (80 to 88 atoms): 63 to 71 s each on 16 vCPUs (AMD EPYC).", "r²SCAN+rVV10 relaxation in our DFT code, 2 runs (80 to 88 atoms): 515 to 663 s each on 60 vCPUs (AMD EPYC).", "r²SCAN+rVV10 single point in our DFT code (80 atoms): 1,167 s on 60 vCPUs (AMD EPYC).", "r²SCAN+rVV10 single points on the whole and its two parts in our DFT code, 2 runs (80 to 88 atoms): 1,360 to 2,946 s each on 60 vCPUs (AMD EPYC).", "r²SCAN+rVV10 single point in our DFT code, with no result: 14,608 s on 60 vCPUs (AMD EPYC)."]}